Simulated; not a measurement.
{"formula": "AgNbO(SeO3)2", "space_group": "Cmcm", "property": "spin–orbit splittings at the band edges", "method": {"name": "r²SCAN with spin–orbit coupling", "program": "dft", "known_error": "In our tests on 11 semiconductors with no atom heavier than tellurium, r²SCAN's split-off energies were typically 5% under the measured ones (in Carrier and Wei, arXiv:cond-mat/0403409), while its gaps are usually too narrow, and its spin splittings have had only one test against measurement (Sakano et al., arXiv:1205.3005)."}, "notes": ["The bands, and so the gap, were made self-consistent with spin–orbit coupling, with no atom moved.", "The crystal has an inversion, which with time reversal keeps every level twofold, so no band's spins are split.", "Coordinates of k are in the reciprocal axes of the conventional cell.", "The remaining notes are on the crystal's structure and ground state.", "r²SCAN+rVV10 puts Cu's and Ag's filled d levels too high, so such a compound's gap is typically 0.8 to 1.5 eV too narrow, and can close."], "values": {"r²SCAN_gap_without_the_coupling_eV": 1.78, "r²SCAN_gap_with_the_coupling_eV": 1.74, "valence_top_at": "zone-boundary point k = (0.5, 0.5, 0)", "conduction_bottom_at": "zone-boundary point k = (0.5, 0.5, 0)", "valence_spin_splitting_meV": 0, "valence_spin_splitting_coefficient_α_eV_Å": 0, "conduction_spin_splitting_meV": 0, "conduction_spin_splitting_coefficient_α_eV_Å": 0}, "measured": ["Measured: band gap 3.12 eV (powder, 295 K, diffuse reflectance)."], "structure": {"cell": {"a": 10.691, "b": 7.748, "c": 7.288}, "sites": [["Ag", "4a", 0, 0, 0], ["Nb", "4b", 0, 0.5, 0], ["Se", "8g", 0.2127, 0.2351, 0.25], ["O", "4c", 0, 0.5829, 0.25], ["O", "8g", 0.1462, 0.0406, 0.25], ["O", "16h", 0.1318, 0.3287, 0.0665]], "relaxed_in": "r²SCAN+rVV10", "starting_structure": "a measured one from the Crystallography Open Database"}, "ground_state": {"method": "r²SCAN+rVV10", "program": "dft", "energy_above_hull_meV_per_atom": 0, "magnetic_order": "none"}, "notes_on_the_results": {"notes": ["Without the coupling, neither edge is a threefold level that lies clear of the other bands, so no split-off energy is given."]}, "run_times": {"this_property": ["r²SCAN single point, 2 runs (22 atoms): 11 s (36 k-points) and 24 s (128 k-points) on 4 vCPUs (AMD EPYC).", "r²SCAN single point with band energies (22 atoms, 36 k-points, bands at 53 k-points): 8 s on 16 vCPUs (AMD EPYC).", "r²SCAN single point with band energies (22 atoms, 36 k-points, bands at 17 k-points): 15 s on 4 vCPUs (AMD EPYC).", "r²SCAN+SOC single point with band energies (22 atoms, 36 k-points, with a search for the band edges over many further k-points): 19 s on 16 vCPUs (AMD EPYC).", "Together these used 11 vCPU-minutes."]}}